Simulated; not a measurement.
{"formula": "Ba8Ni3Si43", "space_group": "R32", "property": "relaxed structure and formation energy", "method": {"name": "r²SCAN", "program": "dft", "known_error": "On alloys and other crystals with few anions or none in our tests, it missed measured formation enthalpies by 0.05 eV per atom and volumes by 1.5% on average. Its competing phases and elements may have used any of our builds. Put on one zero, their energies agreed within 0.13 meV per atom in nine of ten, but about one magnetic run in fifty ended in another state."}, "notes": ["A learned potential took the relaxation's first steps, and DFT finished it. No distortion of lower symmetry was looked for, except any that an order of spins or orbitals brings, so the crystal may be unstable against one.", "The hull is built from a list of measured and predicted phases of these elements, in the same method. Most of those were relaxed by a learned potential and then loosely by DFT, which in a few left the potential's cell as it was.", "In our tests the cohesive energies of 22 transition metals missed by 0.4 eV per atom on average, and a compound carries its elements' errors in proportion.", "The states at the Fermi level are averaged over about 0.1 eV.", "A label such as Ba1 counts that element's sites, in the structure's order.", "The formation energy is relative to bcc Ba, ferromagnetic fcc Ni and diamond Si.", "Our list of phases has no other structure of this formula, so none was compared.", "The relaxed crystal is itself among the listed phases, one from the Materials Project."], "structure": {"cell": {"a": 14.591, "c": 17.84}, "sites": [["Ba", "6c", 0, 0, 0.2464], ["Ba", "9d", 0.237, 0, 0], ["Ba", "9e", 0.7365, 0, 0.5], ["Ni", "9d", 0.7505, 0, 0], ["Si", "6c", 0, 0, 0.0658], ["Si", "6c", 0, 0, 0.4349], ["Si", "9e", 0.249, 0, 0.5], ["Si", "18f", 0.0172, 0.8495, 0.1004], ["Si", "18f", 0.027, 0.1669, 0.6094], ["Si", "18f", 0.0636, 0.8073, 0.686], ["Si", "18f", 0.0641, 0.2433, 0.1873], ["Si", "18f", 0.0867, 0.5427, 0.4768], ["Si", "18f", 0.0877, 0.5445, 0.9795]], "relaxed_in": "r²SCAN", "before_relaxation": {"source": "a calculated one from the Materials Project", "space_group": "R32", "cell": {"a": 14.607, "c": 17.867}, "sites": [["Ba", "6c", 0, 0, 0.2465], ["Ba", "9d", 0.2383, 0, 0], ["Ba", "9e", 0.738, 0, 0.5], ["Ni", "9d", 0.7504, 0, 0], ["Si", "6c", 0, 0, 0.0658], ["Si", "6c", 0, 0, 0.4349], ["Si", "9e", 0.2491, 0, 0.5], ["Si", "18f", 0.0175, 0.8498, 0.1004], ["Si", "18f", 0.0265, 0.1665, 0.6093], ["Si", "18f", 0.0633, 0.8073, 0.6864], ["Si", "18f", 0.0637, 0.2433, 0.1874], ["Si", "18f", 0.0867, 0.5431, 0.477], ["Si", "18f", 0.0876, 0.5444, 0.9794]]}}, "values": {"formation_energy_eV_per_atom": -0.25, "energy_above_hull_meV_per_atom": 11, "cohesive_energy_eV_per_atom": 4.53, "band_gap_eV": 0.0, "states_at_fermi_level_per_eV_per_atom": 0.21, "unenhanced_sommerfeld_coefficient_mJ_per_K2_per_mol_of_atoms": 0.5, "density_g_per_cm3": 3.76, "volume_Å3_per_atom": 20.31, "magnetic_order": "none", "dimensions_of_bonding": 3, "is_polar": false, "nearest_neighbours_Å": {"Ni–Si": 2.24, "Si–Si": 2.32, "Ba–Si": 3.22}, "neighbours": {"Ba1": "20 Si at 3.22 to 3.58 Å", "Ba2": "22 Si at 3.36 to 4.13 Å and 2 Ni at 3.55 Å", "Ba3": "20 Si at 3.34 to 4.02 Å and 2 Ni at 3.55 Å [2 more Si at 4.17 Å]", "Ni": "4 Si at 2.24 Å and 4 Ba at 3.55 Å", "Si1 and Si2": "4 Si at 2.32 to 2.41 Å and 4 Ba (1 at 3.22 to 3.36 and 3 at 3.65 to 4.02 Å) [more Si from 3.79 Å]", "Si3": "4 Si (2 at 2.42 and 2 at 2.44 Å) and 4 Ba (2 at 3.74 and 2 at 3.75 Å)", "Si4 and Si6": "1 Ni at 2.24 Å, 3 Si at 2.41 to 2.57 Å and 4 Ba at 3.34 to 3.76 Å [more Si from 3.61 Å]", "Si5 and Si7": "4 Si at 2.39 to 2.57 Å and 3 Ba at 3.36 to 3.59 Å [1 more Ba at 4.13 to 4.17 Å]", "Si8": "4 Si at 2.34 to 2.42 Å, 4 Ba at 3.28 to 3.85 Å and 2 Ni at 3.81 and 3.85 Å [9 more Si at 3.75 to 3.86 Å]", "Si9": "4 Si (1 at 2.33, 2 at 2.40 and 1 at 2.42 Å), 4 Ba (1 at 3.32 and 3 at 3.80 to 4.02 Å) and 1 Ni at 3.83 Å [10 more Si at 3.77 to 4.01 Å]"}, "lowest_mixture_of_other_formulas": [{"formula": "BaSi2", "space_group": "Pnma", "share_of_atoms": 0.444, "formation_energy_eV_per_atom": -0.456, "structure_is_from": "the Materials Project"}, {"formula": "Si", "share_of_atoms": 0.389}, {"formula": "NiSi2", "space_group": "Fm-3m", "share_of_atoms": 0.167, "formation_energy_eV_per_atom": -0.351, "structure_is_from": "the Materials Project"}], "energy_above_that_mixture_meV_per_atom": 11}, "notes_on_the_results": {"notes": ["No moments survive from a start with parallel spins."]}, "run_times": {"relaxation_and_ground_state": ["The learned potential PET-OMat, first guess at the structure, which DFT may not use (54 atoms): 10 s on 4 vCPUs (AMD EPYC).", "r²SCAN single point, 4 runs (54 atoms): from 12 s (32 k-points, light settings) to 37 s (108 k-points) on 16 vCPUs, summing to 1.8 min.", "r²SCAN relaxation (54 atoms, 54 k-points, 5 steps): 41 s on 16 vCPUs (AMD EPYC).", "r²SCAN single point with band energies (54 atoms, 54 k-points, bands at 35 k-points): 53 s on 16 vCPUs (AMD EPYC).", "Together these used 55 vCPU-minutes."]}}